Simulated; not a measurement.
{"formula": "TmAu3", "space_group": "Pmmn", "property": "relaxed structure and ground state", "method": {"name": "OFR2", "program": "VASP 6.6.1", "in_general": "The crystal is relaxed with density functional theory in VASP, a plane-wave PAW code, using OFR2, a meta-GGA functional that takes the density's Laplacian in place of the orbitals' kinetic energy, with spin. DFT starts from a learned potential's guess (PET-MAD or PET-OMat) where that lies near the starting structure, and from the starting structure too where the guess goes far. A few collinear magnetic orders are tried wherever a moment survives, and the relaxation keeps the starting symmetry unless such an order lowers it. All this is at 0 K, for perfectly ordered crystals, without zero-point energy, spin–orbit coupling, a Hubbard U or long-range dispersion forces. VASP gives the energies, forces and stresses, and our own optimiser moves the atoms and the cell, with the stress corrected for the finite cutoff. In our tests 14 of 17 magnets with up to four atoms gave a result, for 4 to 38 core-hours each, and most larger ones hadn't after three hours on 16 CPUs. Its stress missed its energy's slope by enough to move the volumes of elemental H, Mn and Fe by 4 to 5%, and its forces on Zr were noisy by up to 0.08 eV/Å. Two elements that it doesn't take here converged in it to energies that seem too low by over 0.1 eV per atom, and a compound could do the same.", "caveats": ["Holding 4f in the core can leave false steps in formation energy against La and Lu, which keep it in the valence. We haven't measured them in OFR2. A frozen 4f shell overstates the lanthanides' contraction. In our r²SCAN tests against measured cells, insulators' volumes were typically 2% too large with Pr or Nd and 1 to 2% too small with Dy to Tm, against 0.5% too large with Y, La or Lu.", "In our tests this functional took one or more elements, which it isn't run on, to energies that seem too low by over 0.1 eV per atom. A compound could do the same.", "Our PAW files hold the 4f electrons of Tm in the core, as those of a trivalent ion, so its 4f moments and levels are left out unless a method treats that shell by name."]}, "notes": ["Tm is calculated as trivalent, with its 4f electrons held in the core, so their moment and levels are left out.", "Holding 4f in the core can leave false steps in formation energy against La and Lu, which keep it in the valence. We haven't measured them in OFR2. A frozen 4f shell overstates the lanthanides' contraction. In our r²SCAN tests against measured cells, insulators' volumes were typically 2% too large with Pr or Nd and 1 to 2% too small with Dy to Tm, against 0.5% too large with Y, La or Lu."], "structure": {"origin_choice": 2, "cell": {"a": 4.933, "b": 6.009, "c": 5.057}, "sites": [["Tm", "2a", 0.25, 0.25, 0.1554], ["Au", "2b", 0.25, 0.75, 0.1643], ["Au", "4e", 0.25, 0.5052, 0.6615]], "relaxed_in": "OFR2", "starting_structure": "a calculated one from the Materials Project", "before_relaxation": {"space_group": "Pmmn", "origin_choice": 2, "cell": {"a": 4.958, "b": 6.078, "c": 5.097}, "sites": [["Tm", "2a", 0.25, 0.25, 0.1543], ["Au", "2b", 0.25, 0.75, 0.1644], ["Au", "4e", 0.25, 0.5051, 0.6612]]}}, "values": {"volume_Å3_per_atom": 18.74, "density_g_per_cm3": 16.83, "formation_energy_eV_per_atom": -0.762, "band_gap_eV": 0.0, "magnetic_order_without_4f_moments": "none"}, "notes_on_the_results": {"notes": ["Relaxed TmAu₃: space group Pmmn, 8 atoms in the primitive cell, 18.74 Å³ per atom, 16.83 g/cm³", "Neighbours: Tm has 12 Au at 2.93 to 3.02 Å [anticuboctahedron]. Au1 has 8 Au (2 at 2.91, 2 at 2.94 and 4 at 3.04 Å) and 4 Tm (2 at 2.95 and 2 at 3.00 Å) [anticuboctahedron]. Au2 has 8 Au at 2.91 to 3.07 Å and 4 Tm (1 at 2.93, 1 at 2.98 and 2 at 3.02 Å) [anticuboctahedron].", "Formation energy: −0.762 eV per atom, from hcp Tm (space group P6_3/mmc) and fcc Au (space group Fm-3m).", "Magnetism: no moments. No lower state came from starting with parallel spins. Tm's 4f moment is left out, since its 4f electrons are held in the core.", "Band gap (OFR2): none, so it is a metal. The density of states at the Fermi level, averaged over about 0.1 eV, is 0.32 per eV per atom."]}, "run_times": {"this_calculation": ["The learned potential PET-OMat, first guess at the structure, which DFT may not use (8 atoms): 9 s on 4 vCPUs (AMD EPYC).", "VASP, OFR2 single point, 2 runs (8 atoms, light settings): 2.5 min (36 k-points, spin-polarised) and 3.5 min (160 k-points) on 4 vCPUs (AMD EPYC).", "VASP, OFR2 single point, 2 runs (8 atoms): 3.1 min (300 k-points) and 3.2 min (160 k-points, spin-polarised, light settings) on 16 vCPUs (AMD EPYC).", "The learned potential PET-OMat, finite-difference Hessian to precondition DFT's relaxation (8 atoms): 12 s on 4 vCPUs (AMD EPYC).", "VASP, OFR2 relaxation (8 atoms, 150 k-points, 4 steps): 8.5 min on 16 vCPUs (AMD EPYC).", "VASP, OFR2 single point with band energies (8 atoms, 300 k-points, bands at 170 k-points): 5.0 min on 16 vCPUs (AMD EPYC).", "Together these used 5.7 vCPU-hours."]}}